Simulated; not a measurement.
{"formula": "Hf6FeSb2", "space_group": "P-62m", "property": "Bader charges", "method": {"name": "r²SCAN, with Bader's analysis of the density", "program": "our DFT code", "known_error": "In our tests on over 100 crystals, our DFT code's and VASP's mean charges of an element differed by 0.01 e in the median, and by about 0.3 e at most, in perchlorates, where our DFT code's match a calculation with all the electrons."}, "notes": ["Sites are numbered by element in the order of the structure's list, and are given only where an element's atoms differ by 0.05 e or more.", "A Bader charge is not an oxidation state: in a salt it's usually smaller, and in an alloy it also counts how the atoms share the space.", "Our own script averages the atoms' charges, and gives any maximum of the density on a bond between two like atoms of a non-metal or metalloid to those atoms.", "Electrons between the atoms, as in an electride, count as an atom's unless the density has a maximum there.", "The values leave out spin–orbit coupling.", "The remaining notes are on the crystal's structure and ground state.", "r²SCAN can give a metal moments that are too large, or that the real one lacks, and can choose the wrong order."], "caution": "The crystal's structure or ground state is in some doubt; see the notes after the results.", "structure": {"cell": {"a": 7.702, "c": 3.605}, "sites": [["Hf", "3f", 0.3971, 0, 0], ["Hf", "3g", 0.7598, 0, 0.5], ["Fe", "1a", 0, 0, 0], ["Sb", "2d", "1/3", "2/3", 0.5]], "relaxed_in": "r²SCAN", "starting_structure": "a calculated one from the Materials Project"}, "values": {"mean_charges_e": {"Hf": 0.96, "Fe": -2.1, "Sb": -1.82}, "charges_of_unlike_sites_e": {"Hf1": 0.97, "Hf2": 0.94}, "mean_basin_volumes_Å3": {"Hf": 17.6, "Fe": 20.9, "Sb": 29.3}}, "ground_state": {"method": "r²SCAN", "program": "our DFT code", "energy_above_hull_meV_per_atom": 0, "magnetic_order": "antiferromagnetic"}, "notes_on_the_results": {"notes": ["The remaining notes are on the crystal's structure and ground state.", "In its magnetic order, a distortion shifts atoms by up to 0.07 Å, which is averaged out in the structure that is given."]}, "run_times": {"this_property": ["Our DFT code, r²SCAN single point with Bader charges (36 atoms, 168 k-points, spin-polarised): 47 min on 16 vCPUs (AMD EPYC)."]}}